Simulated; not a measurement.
{"formula": "CaSn3", "space_group": "P4mm", "property": "electric field gradients and quadrupole couplings", "method": {"name": "r²SCAN", "program": "dft", "known_error": "In our tests on 74 crystals, 83 quadrupole couplings of various elements lay typically 10% from the measured ones, and within 25% four times in five, though small ones can be far off."}, "notes": ["The gradients are for atoms at rest. Vzz is the tensor's principal value of largest size. A coupling is the size of eQVzz/h, for the isotope's tabulated quadrupole moment Q (Stone, IAEA, INDC(NDS)-0833, 2021). A site's number counts its element's sites in the structure's order.", "Spin–orbit coupling is left out, which can move the gradients at and beside Sn. In our tests it moved some heavy elements' by next to nothing, and Bi's in Bi₂Se₃ by over half.", "The remaining notes are on the crystal's structure and ground state.", "r²SCAN puts grey tin, the reference for Sn, about 0.1 eV per atom too far below white tin, the metal (against the real difference in Mehl et al., arXiv:2010.07168). So a metal's formation energy can be about 0.1 eV too high for each Sn atom, as our fit to measured intermetallics also finds, with a wide scatter. That changes its energy above the hull only where elemental Sn is a competing phase."], "caution": "Some of these results are doubtful; see the notes after them.", "values": {"sites": {"Ca": {"Vzz_1e21_V_per_m2": -0.02}, "Sn1": {"Vzz_1e21_V_per_m2": 10.7, "asymmetry": 0.0}, "Sn2": {"Vzz_1e21_V_per_m2": 12.3, "asymmetry": 0.08}}}, "structure": {"cell": {"a": 4.719, "c": 4.838}, "sites": [["Ca", "1a", 0, 0, 0], ["Sn", "1b", 0.5, 0.5, 0.0661], ["Sn", "2c", 0.5, 0, 0.5096]], "relaxed_in": "r²SCAN", "starting_structure": "a calculated one from the Open Quantum Materials Database"}, "ground_state": {"method": "r²SCAN", "program": "dft", "energy_above_hull_meV_per_atom": 49, "magnetic_order": "none"}, "notes_on_the_results": {"notes": ["At Sn1 and Sn2, a coarser mesh of k-points may change the gradient by up to a quarter, or by 0.04 × 10²¹ V/m² where it is small.", "At Ca the asymmetry comes out as 0.00, with Vzz along c, and 43Ca's coupling and highest NQR line as 0.015 and 0.003 MHz. Only Vzz is given as a value, and it shows only that the gradient is near zero, since in a metal so small a one may be mostly the k-mesh's noise."]}, "run_times": {"this_property": ["r²SCAN single point with electric field gradients (4 atoms, 9,248 k-points): 30 s on 16 vCPUs (Intel Xeon).", "r²SCAN single point with electric field gradients (4 atoms, 3,456 k-points): 51 s on 4 vCPUs (Intel Xeon).", "Together these used 11 vCPU-minutes."]}}